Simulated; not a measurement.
{"formula": "TiO2", "space_group": "P4_2/mnm", "property": "the electronic and static permittivities, Born charges and optical vibrations at Γ", "method": {"name": "the dielectric response, starting from the crystal as relaxed in PBE+D3", "program": "our DFT code", "run_in": "PBE+D3", "as_run": ["Our DFT code calculated the response to a field and the vibrations at Γ by perturbation theory in PBE+D3, for the relaxed crystal."], "by_quantity": ["birefringence: PBE+D3, of the electrons alone, at long wavelengths; in size", "refractive index: PBE+D3, of the electrons alone, at long wavelengths"], "in_general": "Perturbation theory gives the electronic permittivity and, except in most magnets, the Born charges. Where it can't take the ground state's functional, another stands in. Harmonic vibrations give the ions' part. Against measurements, r²SCAN's electronic permittivity was typically 5% off (HSE06's 2%), at worst 31% high or 66% low, and the top frequency 3%. Across 120 crystals, r²SCAN's static permittivity was typically 4% off below 20, and 21% above. Our DFT code gives the electrons' response and force constants. A repeat uses VASP. Our own scripts take slopes where runs give only forces or Berry phases, impose symmetry and sum rules, find the modes, and apply Gonze and Lee's formulas."}, "notes": ["Our DFT code calculated the response to a field and the vibrations at Γ by perturbation theory in PBE+D3, for the relaxed crystal."], "caution": "Some of these results are doubtful; see the notes after them.", "structure": {"cell": {"a": 4.608, "c": 2.954}, "sites": [["Ti", "2a", 0, 0, 0], ["O", "4f", 0.3044, 0.3044, 0]], "relaxed_in": "PBE+D3", "starting_structure": "a measured one from the Crystallography Open Database"}, "values": {"electronic_permittivity": 7.83, "static_permittivity": null, "refractive_index": 2.799, "birefringence": 0.253, "lowest_optical_vibration_at_Γ_in_cm⁻¹": -36, "highest_vibration_at_Γ_without_the_longitudinal_shift_in_cm⁻¹": 792, "highest_vibration_at_Γ_with_the_longitudinal_shift_in_cm⁻¹": 792}, "notes_on_the_results": {"notes": ["Electronic permittivity ε∞, with the ions held: 7.35 in the plane of a and b and 8.79 along c, with a mean of 7.83. Well below the gap and above the vibrations, the mean gives a refractive index of 2.799, and the birefringence is 0.253, with the higher index for a field along c.", "Born charges in e, as means over directions: Ti +6.75 (principal values +5.26, +7.30 and +7.68), O −3.37 (principal values −4.94, −3.84 and −1.34).", "The static permittivity is too unsure to count as a result. A polar vibration, at 36i cm⁻¹, is too near zero to tell whether the crystal would distort, since for such a vibration a real frequency under 59 cm⁻¹ can't be told from an imaginary one. From the electrons and the real vibrations alone, the static permittivity would be 822 in the plane of a and b and 8.79 along c, with a mean of 551.", "Optical vibrations at Γ, without the longitudinal shift, in cm⁻¹: 36i*, 55, 63* (×2), 137, 366* (×2), 372, 420, 441 (×2), 475* (×2), 584, 792. Those marked * are infrared-active. The lowest one's kinetic energy is 60% O and 40% Ti, and the highest one's 100% O. With the field that a long polar wave brings, the polar vibrations reach 766 cm⁻¹ at most, so the highest frequency is still the 792 of one that isn't polar."], "on_the_method": {"caveats": ["The static permittivity is too unsure to count as a result. A polar vibration, at 36i cm⁻¹, is too near zero to tell whether the crystal would distort, since for such a vibration a real frequency under 59 cm⁻¹ can't be told from an imaginary one."]}}, "run_times": {"this_calculation": ["Our DFT code, PBE+D3 DFPT Γ-point phonons, permittivity and Born charges with their ground state (6 atoms, 216 k-points, 288-point k-mesh for the field's response in a reduced basis): 3.4 min on 4 vCPUs (Intel Xeon)."]}}